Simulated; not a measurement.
{"formula": "Zr4NiGe", "space_group": "I422", "property": "Bader charges", "method": {"name": "r²SCAN, with Bader's analysis of the density", "program": "our DFT code", "known_error": "In our tests on over 100 crystals, our DFT code's and VASP's mean charges of an element differed by 0.01 e in the median, and by about 0.3 e at most, in perchlorates, where our DFT code's match a calculation with all the electrons."}, "notes": ["A Bader charge is not an oxidation state: in a salt it's usually smaller, and in an alloy it also counts how the atoms share the space.", "Our own script averages the atoms' charges, and gives any maximum of the density on a bond between two like atoms of a non-metal or metalloid to those atoms.", "Electrons between the atoms, as in an electride, count as an atom's unless the density has a maximum there."], "structure": {"cell": {"a": 6.528, "c": 5.427}, "sites": [["Zr", "8j", 0.1594, 0.6594, 0.25], ["Ni", "2a", 0, 0, 0], ["Ge", "2b", 0, 0, 0.5]], "relaxed_in": "r²SCAN", "starting_structure": "a calculated one from the Alexandria database"}, "values": {"mean_charges_e": {"Zr": 0.78, "Ni": -1.41, "Ge": -1.71}, "mean_basin_volumes_Å3": {"Zr": 18.6, "Ni": 18.9, "Ge": 22.2}}, "ground_state": {"method": "r²SCAN", "program": "our DFT code", "energy_above_hull_meV_per_atom": 46, "magnetic_order": "none"}, "run_times": {"this_property": ["Our DFT code, r²SCAN single point with Bader charges (6 atoms, 9×9×9 k-mesh): 21 s on 4 vCPUs (AMD EPYC)."]}}